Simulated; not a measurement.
{"formula": "NiTi4O4(PO4)4", "space_group": "P2_1/c", "property": "electric field gradients and quadrupole couplings", "method": {"name": "r²SCAN+U (U = 2.4 eV on Ni and 1.4 eV on Ti)", "program": "our DFT code", "known_error": "In our tests on 74 crystals, none a known magnet or with a U, 83 quadrupole couplings lay typically 10% from the measured ones, but small ones can be far off, and in four salts with nearly degenerate d orbitals Fe's Mössbauer splittings were mostly 1.6 to 3 times too large."}, "notes": ["The gradients are for atoms at rest. Vzz is the tensor's principal value of largest size. A coupling is the size of eQVzz/h, for the isotope's tabulated quadrupole moment Q (Stone, IAEA, INDC(NDS)-0833, 2021). A site's number counts its element's sites in the structure's order.", "The gradient at Ni is less sure than the known error says. In our repeats of gradients over 0.3 × 10²¹ V/m² that passed our other checks, our DFT code's and VASP's sizes differed by over a quarter at 17 of 48 sites of Ni and 12 of 44 of Ir, against 4% of all others.", "The gradients are those of the magnetic state, whose order, uneven filling of the orbitals or slight distortion can give a site a gradient or an asymmetry that the structure's symmetry forbids. Where it makes a site's atoms differ, the largest is given. An NQR line leaves out the hyperfine field of that order, which would split it.", "The remaining notes are on the crystal's structure and ground state.", "In our tests on oxides, the gap in r²SCAN with a U missed measured ones by 0.5 eV on average, and was about as often too wide as too narrow.", "r²SCAN+U can choose the wrong magnetic order, or give one to a crystal that really has none."], "caution": "Some of these results are doubtful; see the notes after them.", "structure": {"cell": {"a": 7.474, "b": 7.312, "c": 14.719, "beta": 120.1}, "sites": [["Ni", "2a", 0, 0, 0], ["Ti", "4e", 0.2633, 0.2411, 0.3772], ["Ti", "4e", 0.2856, 0.7179, 0.1325], ["P", "4e", 0.0005, 0.128, 0.6274], ["P", "4e", 0.4908, 0.1166, 0.1209], ["O", "4e", 0.007, 0.1633, 0.8944], ["O", "4e", 0.086, 0.246, 0.7257], ["O", "4e", 0.0927, 0.7457, 0.4698], ["O", "4e", 0.1667, 0.4999, 0.88], ["O", "4e", 0.1747, 0.016, 0.6268], ["O", "4e", 0.3153, -0.0061, 0.116], ["O", "4e", 0.3405, 0.4981, 0.3781], ["O", "4e", 0.394, 0.2525, 0.5281], ["O", "4e", 0.4145, 0.7346, 0.2793], ["O", "4e", 0.505, 0.6632, 0.1228]], "relaxed_in": "r²SCAN+U (U = 2.4 eV on Ni and 1.4 eV on Ti)", "starting_structure": "a calculated one from the Alexandria database"}, "values": {"sites": {"Ni": {"Vzz_1e21_V_per_m2": -4.84, "asymmetry": 0.88, "isotope": "61Ni", "quadrupole_coupling_size_MHz": 19.0, "highest_NQR_line_MHz": 10.6}, "Ti1": {"Vzz_1e21_V_per_m2": 1.85, "asymmetry": 0.2, "Vzz_axis": "at 31° to its shortest bond (to O)", "isotope": "49Ti", "quadrupole_coupling_size_MHz": 11.1, "highest_NQR_line_MHz": 2.36}, "Ti2": {"Vzz_1e21_V_per_m2": -3.76, "asymmetry": 0.24, "Vzz_axis": "at 26° to its shortest bond (to O)", "isotope": "49Ti", "quadrupole_coupling_size_MHz": 22.5, "highest_NQR_line_MHz": 4.79}, "P1": {"Vzz_1e21_V_per_m2": 1.08, "asymmetry": 0.78}, "P2": {"Vzz_1e21_V_per_m2": 1.39, "asymmetry": 0.85}, "O1": {"Vzz_1e21_V_per_m2": 20.7, "asymmetry": 0.17, "isotope": "17O", "quadrupole_coupling_size_MHz": 12.8, "highest_NQR_line_MHz": 3.82}, "O2": {"Vzz_1e21_V_per_m2": 9.43, "asymmetry": 0.1, "isotope": "17O", "quadrupole_coupling_size_MHz": 5.84, "highest_NQR_line_MHz": 1.75}, "O3": {"Vzz_1e21_V_per_m2": 9.52, "asymmetry": 0.55, "isotope": "17O", "quadrupole_coupling_size_MHz": 5.89, "highest_NQR_line_MHz": 1.68}, "O4": {"Vzz_1e21_V_per_m2": 9.23, "asymmetry": 0.12, "isotope": "17O", "quadrupole_coupling_size_MHz": 5.71, "highest_NQR_line_MHz": 1.71}, "O5": {"Vzz_1e21_V_per_m2": 9.15, "asymmetry": 0.08, "isotope": "17O", "quadrupole_coupling_size_MHz": 5.66, "highest_NQR_line_MHz": 1.7}, "O6": {"Vzz_1e21_V_per_m2": 9.52, "asymmetry": 0.48, "isotope": "17O", "quadrupole_coupling_size_MHz": 5.9, "highest_NQR_line_MHz": 1.7}, "O7": {"Vzz_1e21_V_per_m2": 9.6, "asymmetry": 0.14, "isotope": "17O", "quadrupole_coupling_size_MHz": 5.95, "highest_NQR_line_MHz": 1.78}, "O8": {"Vzz_1e21_V_per_m2": 9.16, "asymmetry": 0.1, "isotope": "17O", "quadrupole_coupling_size_MHz": 5.67, "highest_NQR_line_MHz": 1.7}, "O9": {"Vzz_1e21_V_per_m2": 9.41, "asymmetry": 0.14, "isotope": "17O", "quadrupole_coupling_size_MHz": 5.82, "highest_NQR_line_MHz": 1.74}, "O10": {"Vzz_1e21_V_per_m2": 1.7, "asymmetry": 0.59, "isotope": "17O", "quadrupole_coupling_size_MHz": 1.05, "highest_NQR_line_MHz": 0.297}}}, "ground_state": {"method": "r²SCAN+U", "program": "our DFT code", "energy_above_hull_meV_per_atom": 68, "magnetic_order": "ferromagnetic", "kind_of_order_is_decided_in_this_method": false}, "notes_on_the_results": {"notes": ["Where the asymmetry is near 1, Vzz's sign and axis say little.", "The remaining notes are on the crystal's structure and ground state.", "The magnetic order is undecided, since the lowest states are too close to rank with confidence. The spins lie 7.3 Å or more apart and hardly couple, so they would be paramagnetic at all but the lowest temperatures."]}, "run_times": {"this_property": ["Our DFT code, r²SCAN+U single point with electric field gradients (58 atoms, 60 k-points, spin-polarised): 4.8 min on 16 vCPUs (Intel Xeon)."]}}